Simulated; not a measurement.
{"formula": "K2Sn(OH)6", "space_group": "R-3", "property": "relaxed structure and formation energy", "method": {"name": "r²SCAN", "program": "dft", "known_error": "On oxides and halides in our tests, it missed measured formation enthalpies by 0.07 eV per atom and volumes by 1% on average. Its competing phases and elements may have used one too. Put on one zero, their energies agreed within 0.13 meV per atom in nine of ten, but about one magnetic run in fifty ended in another state."}, "notes": ["The values with spin–orbit coupling rest on a further run, with no atom moved. All the others leave it out.", "The hull is built from a list of measured and predicted phases of these elements, in the same method. Most of those were relaxed by a learned potential and then loosely by DFT, which in a few left the potential's cell as it was.", "The formation energy leaves out zero-point energy, which matters with so much hydrogen.", "The formation energy is relative to bcc K, grey Sn, O₂ molecules and H₂ molecules.", "Our list of phases has no other structure of this formula, so none was compared.", "The gap in r²SCAN is typically 20 to 30% too narrow, by our tests."], "values": {"formation_energy_eV_per_atom": -1.451, "energy_above_hull_meV_per_atom": 0, "cohesive_energy_eV_per_atom": 3.85, "band_gap_eV": 4.61, "gap_is_direct": true, "least_direct_gap_eV": 4.61, "density_g_per_cm3": 3.18, "volume_Å3_per_atom": 10.42, "magnetic_order": "none", "formation_energy_with_spin_orbit_eV_per_atom": -1.45, "band_gap_with_spin_orbit_eV": 4.61, "least_direct_gap_with_spin_orbit_eV": 4.61, "dimensions_of_bonding": 3, "is_polar": false, "nearest_neighbours_Å": {"O–H": 0.98, "Sn–O": 2.07, "K–O": 2.77}, "neighbours": {"K": "9 O (3 at 2.77, 3 at 2.96 and 3 at 3.00 Å)", "Sn": "6 O at 2.07 Å [SnO₆ octahedron]", "O": "1 H at 0.98 Å, 1 Sn at 2.07 Å and 3 K (1 at 2.77, 1 at 2.96 and 1 at 3.00 Å)", "H": "1 O at 0.98 Å, facing 1 O at 1.88 Å (O–H···O 169°)"}, "shortest_distances_of_other_pairs_Å": {"K–Sn": 3.64, "K–K": 3.95}, "lowest_mixture_of_other_formulas": [{"formula": "KOH·H2O", "space_group": "P2_1/c", "share_of_atoms": 0.8, "formation_energy_eV_per_atom": -1.302, "structure_is_from": "the Materials Project"}, {"formula": "SnO2", "space_group": "P4_2/mnm", "share_of_atoms": 0.2, "formation_energy_eV_per_atom": -1.869, "structure_is_from": "the Materials Project"}], "energy_above_that_mixture_meV_per_atom": -36}, "measured": ["Measured at an unlisted temperature: a = 6.541 Å and c = 12.813 Å (Jacobs and Stahl, Zeitschrift für anorganische und allgemeine Chemie 626, 1863, 2000; COD 1526469). The relaxed volume is 1.3% smaller. In the measured cell, the relaxed fractional coordinates put every atom but H within 0.03 Å of its measured place, and every H within 0.22 Å. A measured place of H is often rough, above all where it was found with X-rays, which hardly see H and put it too near the atom that it is bonded to.", "Measured: density 3.197 g/cm³ (trigonal).", "Measured: density 3.197 g/cm³ (298 K).", "Measured: volume 10.55 Å³/atom (diffraction)."], "structure": {"cell": {"a": 6.553, "c": 12.604}, "sites": [["K", "6c", 0, 0, 0.2884], ["Sn", "3a", 0, 0, 0], ["O", "18f", 0.04, 0.4611, 0.7598], ["H", "18f", 0.0043, 0.562, 0.8038]], "relaxed_in": "r²SCAN", "before_relaxation": {"source": "a measured one from the Crystallography Open Database", "space_group": "R-3", "cell": {"a": 6.541, "c": 12.813}, "sites": [["K", "6c", 0, 0, 0.2871], ["Sn", "3a", 0, 0, 0], ["O", "18f", 0.0411, 0.4615, 0.7575], ["H", "18f", 0.0073, 0.5427, 0.7907]]}}, "notes_on_the_results": {"notes": ["DFT reaches this structure both by itself and after a learned potential has taken the relaxation's first steps. No distortion of lower symmetry was looked for, except any that an order of spins or orbitals brings, so the crystal may be unstable against one.", "The relaxed crystal is itself among the listed phases, one from the Materials Project, and the Materials Project or the COD lists a sample in its space group.", "No moments survive from a start with parallel spins.", "The band gap is direct, at Γ."]}, "run_times": {"relaxation_and_ground_state": ["r²SCAN single point, 4 runs (15 atoms): from 5 s (50 k-points) to 10 s (7×7×7 k-mesh) on 4 vCPUs (AMD EPYC), summing to 33 s.", "r²SCAN relaxation, 2 runs (15 atoms): 11 s (50 k-points, 9 steps) and 13 s (4×4×4 k-mesh, 7 steps) on 4 vCPUs (AMD EPYC).", "r²SCAN single point with band energies, 4 runs (15 atoms, 4×4×4 k-mesh): from 5 s (bands at 4 k-points) to 11 s (bands at 70 k-points) on 4 vCPUs (AMD EPYC), summing to 30 s.", "r²SCAN+SOC single point with band energies (15 atoms, 50 k-points, bands at 9 k-points): 6 s on 16 vCPUs (AMD EPYC).", "Together these used 7.4 vCPU-minutes."]}}